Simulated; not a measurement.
{"formula": "InSn3Se4", "space_group": "P4/mmm", "property": "plasma frequency and Fermi velocity", "method": {"name": "r²SCAN+rVV10", "program": "The DFT code and BoltzTraP2 26.3.1", "known_error": "In our tests on 28 metals, its plasma frequencies missed the measured ones by 13% in the median and were mostly too high, most of all in the magnets Fe and FeSn, at 1.7 and 2.6 times the measured."}, "notes": ["BoltzTraP2 interpolated the bands from 266 irreducible k-points. The sums over the Fermi surface are at 300 K, without spin–orbit coupling. The plasma frequency is Drude's, unscreened. All electrons are taken to have one mean free path λ, which isn't calculated. Correlations that make electrons heavier are left out."], "values": {"plasma_frequency_eV": 2.88, "rms_fermi_velocity_1e5_m_per_s": 7.15, "resistivity_times_mean_free_path_1e-16_ohm_m2": 43.7, "lowest_plasma_frequency_eV": 2.06, "highest_plasma_frequency_eV": 3.21, "resistivity_times_mean_free_path_along_best_axis_1e-16_ohm_m2": 35.1, "resistivity_times_mean_free_path_along_worst_axis_1e-16_ohm_m2": 86.1}, "structure": {"cell": {"a": 4.199, "c": 11.952}, "sites": [["In", "1a", 0, 0, 0], ["Sn", "1b", 0, 0, 0.5], ["Sn", "2h", 0.5, 0.5, 0.2494], ["Se", "1c", 0.5, 0.5, 0], ["Se", "1d", 0.5, 0.5, 0.5], ["Se", "2g", 0, 0, 0.2482]], "relaxed_in": "r²SCAN+rVV10", "starting_structure": "a calculated one from the Alexandria database"}, "ground_state": {"method": "r²SCAN+rVV10", "program": "dft", "energy_above_hull_meV_per_atom": 65, "magnetic_order": "none"}, "notes_on_the_results": {"notes": ["The plasma frequency is 3.21 eV in the ab plane and 2.06 along c, with a root mean square of 2.88. On their own k-mesh, these sums have 0.16 states per eV and atom at the Fermi level.", "The resistivity times λ is 35.1 × 10⁻¹⁶ Ω m² in the ab plane and 86.1 along c, with a harmonic mean of 43.7.", "The remaining notes are on the crystal's structure and ground state.", "The crystal's relaxation began in space group P4mm with 8 atoms in the primitive cell, and ended within 0.03 Å of the higher symmetry of space group P4/mmm."]}, "run_times": {"this_property": ["r²SCAN+rVV10 single point with band energies (8 atoms, 200 k-points, bands at 50 k-points): 32 s on 4 vCPUs (Intel Xeon).", "r²SCAN+rVV10 single point with band energies, 4 runs (8 atoms, 200 k-points): from 9 s (bands at 105 k-points) to 27 s (bands at 320 k-points) on 16 vCPUs (Intel Xeon), summing to 69 s.", "BoltzTraP2, band interpolation and Boltzmann transport, 3 runs (8 atoms): from 5 s (4 bands, 50 irreducible k-points) to 6 s (5 bands, 266 irreducible k-points) on 4 vCPUs (Intel Xeon), summing to 16 s.", "Together these used 22 vCPU-minutes."]}}